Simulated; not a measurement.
{"formula": "InMoOF2", "space_group": "P4/mmm", "property": "refractive index and optical absorption", "method": {"name": "r²SCAN+U by independent particles, moved to HSE06's gap, without excitons, local fields, phonons or spin–orbit coupling", "program": "dft", "known_error": "We have no test on magnets, and in our tests on 54 other crystals with direct gaps over 1.2 eV, it missed the refractive index measured below the gap by 3% on average."}, "notes": ["In a magnet one shift for all transitions is crude, and those within an ion's own shell, which colour many such crystals, are missing.", "Spin–orbit coupling, which is left out, may change the gap and this spectrum.", "The onsets share the error of HSE06's gap. In our one test on a magnet of a 4d or 5d metal HSE06's gap was about 2 eV wider than the measured one, and in 44 magnetic insulators of 3d metals it missed by 0.7 eV on average.", "The remaining notes are on the crystal's structure and ground state.", "The gap in r²SCAN+U may be too narrow, but a U on Mo or W can also open a gap in a crystal that is really a metal.", "r²SCAN+U can choose the wrong magnetic order, or give one to a crystal that really has none."], "caution": "Some of these results are doubtful; see the notes after them.", "structure": {"cell": {"a": 4.263, "c": 4.103}, "sites": [["In", "1a", 0, 0, 0], ["Mo", "1d", 0.5, 0.5, 0.5], ["O", "1c", 0.5, 0.5, 0], ["F", "2e", 0, 0.5, 0.5]], "relaxed_in": "r²SCAN+U (U = 2.7 eV on Mo)", "starting_structure": "a calculated one from the Alexandria database"}, "values": {"refractive_index_at_long_wavelengths": 2.32, "electronic_permittivity": 5.39, "refractive_index_at_589_nm": 2.61, "refractive_index_at_589_nm_by_polarisation": {"across c": 2.54, "along c": 2.76}, "birefringence_at_long_wavelengths": 0.273, "birefringence_at_589_nm": 0.221, "abbe_number": null, "onset_of_direct_absorption_at_1_per_μm_eV": 2.14, "onset_above_band_gap_eV": 0.83, "onset_of_direct_absorption_at_10_per_μm_eV": 2.9, "direct_absorption_at_589_nm_per_μm": 0.45, "efficiency_of_an_ideal_solar_cell_0.5_μm_thick_by_direct_absorption_percent": 12.3}, "ground_state": {"method": "r²SCAN+U", "program": "dft", "energy_above_hull_meV_per_atom": 251, "magnetic_order": "antiferromagnetic"}, "notes_on_the_results": {"notes": ["Every transition is moved up by 0.08 eV, which makes the least direct gap 1.53 eV, as in HSE06. The band gap in HSE06 is 1.31 eV, and without phonons nothing is absorbed between the two.", "The transition across r²SCAN+U's least direct gap is forbidden or nearly so: its Kane energy 2|p|²/m is under 0.01 eV. The first transition at that point whose mean Kane energy is 1 eV or more lies 1.37 eV higher.", "Direct absorption that is under 1 per μm, but can still matter in a thick piece, begins at the least direct gap of 1.53 eV.", "The polarisations' onsets lie close together: their spread, from where one reaches 1 per μm to where all do, is 0.05 eV.", "Up to 9 eV, the mean ε₂, smoothed by 0.1 eV, has peaks of 8.5 at 4.3 eV, 5.3 at 5.8 eV and 6.2 at 6.7 eV.", "Light of 589 nm lies above the direct gap, so the index there is the real part of a complex one, which we haven't tested and which can change fast with the wavelength. The mean index rises by 0.1807 from 656 to 486 nm, for an Abbe number of 8.9, which doesn't count, since the crystal absorbs at or near those wavelengths.", "Sunlight (AM1.5G) offers 35.7 mA/cm² above the band gap of 1.31 eV, of which a film 500 nm thick on a mirror, with no reflection at its front, absorbs 13.6 by direct transitions. With only the radiative loss of a perfect absorber with that gap, a film's efficiency would be 12.3%.", "The remaining notes are on the crystal's structure and ground state.", "The lowest calculated mixture of competing phases rests on the fitted energy of Mo, with which that metal's compounds are usually off by 0.1 eV for each of its atoms, and seldom by over 0.3. Alloys and other metal-rich compounds of Mo are left out in r²SCAN+U, and one of them might lower the mixture."]}, "run_times": {"this_property": ["HSE06 single point with band energies (10 atoms, 75 k-points, bands at 5 k-points, spin-polarised): 31 s on 16 vCPUs (AMD EPYC).", "PBEsol+U single point (10 atoms, 16 k-points, spin-polarised): 7 s on 4 vCPUs (AMD EPYC).", "HSE06 single point (10 atoms, 75 k-points, spin-polarised): 44 s on 16 vCPUs (AMD EPYC).", "r²SCAN+U single point with independent-particle optics, 2 runs (10 atoms, 7×7×7 k-mesh, spin-polarised): 39 s (1 k-point for the optics, 24 empty bands) and 6.1 min (42 empty bands, k·p interpolation between the k-points) on 4 vCPUs (AMD EPYC).", "Together these used 48 vCPU-minutes."]}}